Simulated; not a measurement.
{"formula": "RuSbTe", "space_group": "P2_1/c", "property": "point defect", "of": {"defect": "Sb vacancy"}, "method": {"name": "HSE06 supercell at one k-point, with the atoms held where r²SCAN left them after a search in PBEsol, and corrected for its size", "program": "VASP 6.6.1, with our DFT code for the band gap and the permittivities, and pydefect 0.10.1 for the correction", "known_error": "This sort of defect wasn't checked systematically, but donors' levels deeper than 0.1 eV were 0.3 eV from measured ones on average, and anion vacancies' 0.5 eV."}, "notes": ["Charges from +3 to −3 were calculated, in a supercell of 48 atoms whose images lie 9.8 Å apart. There, at one mean-value k-point, away from Γ, VASP relaxed 22 defect structures with PBEsol, and then, with r²SCAN, the best at each charge that the defect held. A relaxation stops, often at its first step in the second functional, once it is predicted to gain under 4 meV more in the first or 8 meV in the second, and that gain is counted. One that runs out of steps may have up to 50 meV left. The size correction (after Kumagai and Oba) uses a static permittivity of 30 to 31 by axis.", "VASP then ran HSE06 on four of the defect's structures and on the perfect cell, with the atoms held. Those are the states that were stable in r²SCAN or might become so, and the hybrid hasn't tested any other charge. The valence-band top is the perfect cell's highest level, moved by r²SCAN's step from its k-point to the true top, and the gap of 1.1 eV is HSE06's by our DFT code. These values leave out spin–orbit coupling, which hardly changes the ground state's gap."], "caution": "Some of these results are doubtful; see the notes after them.", "values": {"host_band_gap_eV": 1.07}, "structure": {"cell": {"a": 6.648, "b": 6.565, "c": 6.712, "beta": 113.97}, "sites": [["Ru", "4e", 0.2233, 0.0003, 0.2062], ["Sb", "4e", 0.3591, 0.1396, 0.618], ["Te", "4e", 0.1538, 0.635, 0.3201]], "relaxed_in": "r²SCAN", "starting_structure": "a calculated one from the Materials Project"}, "ground_state": {"method": "r²SCAN", "program": "our DFT code", "energy_above_hull_meV_per_atom": 18, "magnetic_order": "none"}, "notes_on_the_results": {"notes": ["A charge of +1 isn't counted, since its last carriers may belong to the host, and stay near the defect only in so small a cell. But it may be a real state of the defect.", "As the Fermi level rises through the gap, the defect's charge seems to go from +1 to −1. (+1/−1) isn't settled: at a charge of 0, not every starting structure settled in the search for a distortion that traps its hole. Whatever that state's energy, the charges +1 and −1 cross 0.42 eV above the valence-band top and 0.64 eV below the conduction-band bottom, so the acceptor level is at least that deep. The charge of +1 may not be stable at all, since the state at a charge of 0 may lie lower.", "Counting from the valence-band top, the study from r²SCAN's energies, in the same gap, has (+1/−1) unsettled at 0.16 eV. Not all of that study's levels are settled.", "At a charge of +1, its 3 nearest Ru (at first 2.69 Å away) move about 0.05 Å outwards, and its nearest Te (at first 2.91 Å away) moves about 0.2 Å inwards. At a charge of −1, its 3 nearest Ru (at first 2.69 Å away) move about 0.05 Å outwards, and its nearest Te (at first 2.91 Å away) moves about 0.2 Å inwards.", "This method has missed carriers that trap themselves on low-spin Co in its oxides, so it may miss one on Ru here, and a level near a band edge may in truth be deeper. Not every starting structure settled in the search for a distortion that traps a hole at a charge of −1, so a lower state at a charge of 0 may have been missed.", "In r²SCAN another spin lay about as low at a charge of −1. The hybrid wasn't run with that spin, so such a charge may be more stable than it seems here.", "The remaining notes are on the crystal's structure and ground state.", "The crystal lies 18 meV per atom above another structure of this formula, one from our own calculations in space group P2_1/c too but with its atoms arranged differently.", "Without spin–orbit coupling, a narrow gap in r²SCAN of a compound of Sb, Te, Hg or Tl can be too wide as well as too narrow."]}, "run_times": {"this_property": ["Our DFT code, r²SCAN single point (12 atoms, 32 k-points): 10 s on 4 vCPUs (AMD EPYC).", "Our DFT code, HSE06 single point with band energies (12 atoms, 64 k-points, bands at 4 k-points): 3.8 min on 16 vCPUs (AMD EPYC).", "Our DFT code, HSE06 single point (12 atoms, 64 k-points): 2.6 min on 16 vCPUs (AMD EPYC).", "Our DFT code, r²SCAN single point with band energies (12 atoms, 72 k-points, bands at 4 k-points): 14 s on 4 vCPUs (AMD EPYC).", "Our DFT code, r²SCAN DFPT Γ-point phonons, permittivity and Born charges with their ground state (12 atoms, 96 k-points, further k-points of its own for the field's response): 2.8 min on 16 vCPUs (AMD EPYC).", "pydefect, finite-size charge corrections, 32 runs: 2 to 4 s each on 4 vCPUs, summing to 80 s.", "Its runs, timed or not, include those on the perfect crystal, and the semilocal search for the defect's structures."]}}